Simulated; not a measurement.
{"formula": "FeRhTeO6", "space_group": "P4_2nm", "property": "band gap and magnetic moments under pressure", "method": {"name": "r²SCAN+U (U = 2.5 eV on Fe), from cells of slightly less and more volume with the shape and atoms relaxed, at 0 K", "program": "dft", "known_error": "In our tests of r²SCAN on nine mostly stiff crystals without moments, the gap's dE/d ln V was on average 1.0 eV from the measured one and its dE/dP 7 meV per GPa, though a soft crystal's error per GPa can be many times that, and those tests say nothing of a magnet's slopes."}, "notes": ["The slopes leave out spin–orbit coupling, which can change them.", "The remaining notes are on the crystal's structure and ground state.", "In our tests on oxides, the gap in r²SCAN with a U missed measured ones by 0.5 eV on average, and was about as often too wide as too narrow.", "r²SCAN+U can choose the wrong magnetic order, or give one to a crystal that really has none."], "values": {"gap_slope_with_pressure_meV_per_GPa": 22.6, "gap_slope_with_log_volume_eV": -4.87, "least_direct_gap_slope_with_log_volume_eV": -4.87, "log_moment_slope_with_log_volume": 0.06, "hydrostatic_bulk_modulus_GPa": 216}, "structure": {"cell": {"a": 4.616, "c": 9.185}, "sites": [["Fe", "2a", 0, 0, 0], ["Rh", "2a", 0, 0, 0.33], ["Te", "2a", 0, 0, 0.6652], ["O", "4c", 0.1901, 0.1901, 0.8272], ["O", "4c", 0.1917, 0.1917, 0.503], ["O", "4c", 0.2019, 0.2019, 0.1613]], "relaxed_in": "r²SCAN+U (U = 2.5 eV on Fe)", "starting_structure": "a calculated one from the Alexandria database"}, "ground_state": {"method": "r²SCAN+U", "program": "dft", "energy_above_hull_meV_per_atom": 0, "band_gap_eV": 1.05, "band_gap_with_spin_orbit_eV": 1.06, "magnetic_order": "antiferromagnetic"}, "notes_on_the_results": {"notes": ["With 2% less and more volume (steps of 0.02 in ln V), and the shape and atoms relaxed, in the same magnetic order, the pressure changes by +4.53 and −4.10 GPa, which is a bulk modulus of 216 GPa. Each 1% of volume changes a by 0.40% and c by 0.20%.", "The r²SCAN+U gap changes by +100 meV when squeezed and by −95 meV when stretched, so dE/d ln V is −4.87 eV and dE/dP is 22.6 meV per GPa.", "The gap stays direct, so the least direct gap has nearly the same slope.", "The integral of the spin density's size, which is 0.55 μB per atom, changes by −0.12% when squeezed and by +0.13% when stretched, so d ln m/d ln V is 0.06."]}, "run_times": {"this_property": ["r²SCAN+U relaxation in a fixed cell, 7 runs (36 atoms, 108 k-points, spin-polarised): from 94 s (2 steps) to 3.1 min (5 steps) on 16 vCPUs (AMD EPYC), summing to 17 min.", "r²SCAN+U single point with band energies, 3 runs (36 atoms, 108 k-points, bands at 47 k-points, spin-polarised): 84 s to 1.7 min each on 16 vCPUs (AMD EPYC), summing to 4.6 min.", "Together these used 5.7 vCPU-hours."]}}